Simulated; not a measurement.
{"formula": "CsTl2GaF6", "space_group": "R-3m", "property": "spin–orbit splittings at the band edges", "method": {"name": "r²SCAN with spin–orbit coupling", "program": "dft", "known_error": "In our tests on 11 semiconductors with no atom heavier than tellurium, r²SCAN's split-off energies were typically 5% under the measured ones (in Carrier and Wei, arXiv:cond-mat/0403409), while its gaps are usually too narrow, and its spin splittings have had only one test against measurement (Sakano et al., arXiv:1205.3005)."}, "notes": ["The bands, and so the gap, were made self-consistent with spin–orbit coupling, with no atom moved.", "The crystal has an inversion, which with time reversal keeps every level twofold, so no band's spins are split.", "Coordinates of k are in the reciprocal axes of the conventional cell.", "The remaining notes are on the crystal's structure and ground state.", "Without spin–orbit coupling, the gap in r²SCAN of a halide of Tl or Pb is typically about 10% too narrow.", "With spin–orbit coupling a gap in r²SCAN is usually too narrow, so it needn't be nearer the real one than the gap without."], "structure": {"cell": {"a": 5.987, "c": 20.186}, "sites": [["Cs", "3a", 0, 0, 0], ["Tl", "6c", 0, 0, 0.2106], ["Ga", "3b", 0, 0, 0.5], ["F", "18h", 0.1524, 0.8476, 0.5526]], "relaxed_in": "r²SCAN", "starting_structure": "a calculated one from the Alexandria database"}, "values": {"r²SCAN_gap_without_the_coupling_eV": 5.07, "r²SCAN_gap_with_the_coupling_eV": 4.86, "valence_top_at": "near k = (0.29, 0.35, 0.88)", "conduction_bottom_at": "zone-boundary point k = (0, 0.5, 1)", "valence_spin_splitting_meV": 0, "valence_spin_splitting_coefficient_α_eV_Å": 0, "conduction_spin_splitting_meV": 0, "conduction_spin_splitting_coefficient_α_eV_Å": 0}, "ground_state": {"method": "r²SCAN", "program": "dft", "energy_above_hull_meV_per_atom": 13, "magnetic_order": "none"}, "notes_on_the_results": {"notes": ["Without the coupling, neither edge is a threefold level that lies clear of the other bands, so no split-off energy is given."]}, "run_times": {"this_property": ["r²SCAN+SOC single point with band energies (10 atoms, 4×4×4 k-mesh, with a search for the band edges over many further k-points): 11 s on 16 vCPUs (AMD EPYC)."]}}